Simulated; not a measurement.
{"material": "amorphous SiO₂/largely crystalline HfO₂ with an oxide layer of 75% Po and 25% Dy", "family": "dipole layers between amorphous silica and largely crystalline hafnia", "design": {"dopant": "Dy", "codopant": "Po", "share": 75}, "added_cations_1e14_per_cm2": {"Dy": 1.81, "Po": 5.44}, "method": "Learned potentials made this structure. NEP89 quenched the two films, and PET-MAD relaxed them, and then, with every mass set to 25 u, melted the middle of the stack at 5000 K, held it at 3200 K for 4.5 ps, cooled it to 1400 K in 9 ps and then to 100 K, and relaxed it. r²SCAN in our DFT code at 500 eV (PAW, Γ point, dipole correction) then relaxed it for up to 12 steps, towards 0.12 eV/Å. Atoms tagged 0 stayed where the potentials put them, and those tagged 2 moved as one body. The undoped stacks' and crystalline oxides' values were calculated beforehand in our DFT code, with the same PAW files. A threshold shift is the vacuum step of a blank, which is the same stack with a layer of HfO₂, less this stack's. The learned potential is poor for open 4f shells, so it melted Y in place of Dy, and only the DFT relaxation tells the two apart. There Dy is trivalent, with its 4f electrons held in the core, so their levels are left out of the gap.", "check_against_measurements": "This method missed its check: for six elements, differences between mean shifts were 0.32 V off, where 0.25 was allowed and predicting no change gives 0.44. That supports a large change's direction, and not its size. The other quantities are unchecked. Measured with Dy alone, in other stacks: about −0.25 V from a 1 nm cap, of which an unknown share reached the interface (Van Elshocht et al., Journal of Vacuum Science and Technology B 27, 209, 2009). No measured shift was compared for Po.", "limits": "There is no silicon channel, gate metal or fixed charge, and the layer was put at the interface by hand. The potentials have no explicit long-range electrostatics. PET-MAD's energies favour large dipoles more than r²SCAN's do, so it probably exaggerates differences between layers. The slab's free faces can set its gap. The melt's height is fixed by an assumed volume for each oxide, which the added thickness mostly repeats.", "note": "This is one small glass. Its step scatters from glass to glass by 0.6 to 1.2 V, depending on the layer, so only the mean of many is a prediction. A state's shares are as our DFT code divides it among the atoms, and another division would give other shares.", "caution": "Some of these results are doubtful; see the notes after them.", "zero_of_the_shifts": "The blank only adds HfO₂ to HfO₂, which should shift nothing, yet its vacuum step lies 0.26 ± 0.05 V from that of the stack with no layer, for an unknown cause. So the zero of these shifts is unsure by about that much, and those from the blank were mostly more negative than the measured ones.", "threshold_shift_of_all_cells_V": {"mean": -0.756, "standard_error": 0.068, "cells": 127, "mean_from_the_stack_with_no_layer": -0.495}, "r2SCAN": {"vacuum_step_hafnia_less_silica_eV": 0.407, "slab_gap_eV": 2.691, "highest_filled_state_shares": {"Si": 0.0, "O": 0.95, "Hf": 0.05, "Po": 0.0, "Dy": 0.0}, "lowest_empty_state_shares": {"Si": 0.01, "O": 0.49, "Hf": 0.03, "Po": 0.47, "Dy": 0.01}, "threshold_shift_V": -1.935, "largest_force_left_eV_per_angstrom": 0.178, "dopants": {"Dy": {"effective_coordination_number": 5.08, "oxygen_bond_angstrom": 2.248, "share_of_its_oxygens_on_Si": 0.27, "share_of_its_oxygens_on_Hf": 0.36}, "Po": {"effective_coordination_number": 3.59, "oxygen_bond_angstrom": 2.062, "share_of_its_oxygens_on_Si": 0.3, "share_of_its_oxygens_on_Hf": 0.45}}, "Si_O_Si_bridges": 43, "oxygens_on_one_Si": 10, "O_O_bonds": 0}, "structure_from_the_learned_potentials": {"cell_angstrom": [10.5, 10.5, 30.0], "elements": "Si O O O O O O O O O Si O Si O O Si Si Si O O O O Si O O O O O Si O O Si O O O Si Si O O O O O O O O Si O Si O O Si Si Si O Si Si Si Si O O Si O O Si O O O Si O O Si O O O Hf Hf Hf O O Hf Hf O O O O Hf O O O Hf O O Hf O O O Hf O O Hf Hf Hf O Hf O O O O Hf O Hf O O O Hf Hf O O O O Hf O Hf O Hf O O O O Hf O O O O O O O Hf O O O O Hf Hf O Po O Po O Po O O Po O Po O O Po O Dy O O O O O O Dy", "tags": "10111111100010110000100100100100111111000100100010111111100011001100011121121111111122221112121212122121122122222111212221212212122211211121122211111111111111111111111", "positions_angstrom": [[7.713, 4.391, 13.861], [1.604, 3.578, 8.86], [9.038, 1.76, 9.583], [1.762, 4.806, 11.251], [7.895, 5.358, 12.545], [8.33, 9.779, 10.161], [6.924, 9.987, 13.029], [6.162, 5.066, 10.689], [5.478, 9.552, 10.816], [5.848, 6.997, 9.223], [1.526, 3.075, 7.327], [8.261, 9.441, 5.596], [9.554, 10.103, 11.197], [1.726, 1.472, 7.262], [1.433, 5.309, 15.47], [1.95, 6.368, 14.392], [8.939, 3.014, 6.242], [4.393, 4.19, 7.269], [9.164, 0.213, 7.719], [5.529, 4.785, 6.211], [4.377, 1.447, 10.476], [5.599, 0.946, 6.425], [9.341, 0.075, 6.101], [0.901, 6.964, 13.262], [7.541, 5.536, 7.78], [2.897, 3.779, 6.664], [3.414, 1.017, 12.895], [0.413, 10.182, 5.84], [8.28, 0.438, 9.04], [3.117, 5.663, 13.453], [4.138, 5.215, 8.502], [7.196, 8.347, 6.228], [10.103, 3.729, 10.861], [6.39, 7.477, 12.118], [1.227, 8.019, 10.665], [0.875, 8.255, 12.279], [1.489, 9.37, 9.739], [8.447, 5.058, 15.133], [1.435, 9.415, 8.079], [3.192, 10.084, 6.191], [8.231, 4.339, 5.539], [9.859, 8.899, 12.222], [5.116, 2.912, 7.965], [6.744, 0.899, 8.754], [8.146, 6.686, 10.167], [7.1, 5.345, 6.221], [7.702, 2.66, 7.266], [7.386, 6.855, 8.724], [0.341, 10.387, 10.262], [7.171, 6.848, 5.54], [1.168, 3.542, 10.439], [4.955, 5.783, 9.798], [3.378, 2.028, 11.626], [9.169, 0.934, 12.081], [4.387, 10.376, 9.994], [7.137, 6.23, 11.405], [5.867, 9.048, 12.321], [1.708, 10.411, 6.823], [7.702, 8.119, 7.758], [9.097, 1.572, 5.45], [3.183, 10.017, 13.577], [1.852, 2.208, 11.082], [4.488, 10.1, 8.42], [6.295, 1.896, 7.563], [2.897, 9.873, 10.314], [1.856, 9.366, 12.918], [5.653, 8.899, 6.246], [4.717, 10.113, 6.811], [10.487, 3.394, 6.753], [3.882, 3.534, 12.057], [3.186, 5.031, 11.971], [3.903, 6.095, 10.971], [4.87, 5.945, 24.549], [6.27, 7.685, 19.138], [5.511, 5.734, 19.054], [6.309, 9.448, 23.023], [0.096, 2.486, 19.149], [9.0, 6.08, 20.495], [1.582, 3.913, 18.707], [8.02, 0.735, 20.414], [2.53, 7.643, 20.428], [1.963, 8.29, 18.61], [9.144, 2.537, 20.634], [6.506, 5.782, 20.89], [2.428, 5.947, 24.498], [1.058, 2.447, 23.018], [10.121, 9.446, 24.549], [5.194, 0.698, 22.732], [6.545, 2.36, 20.922], [5.292, 2.371, 19.307], [3.873, 9.304, 20.428], [10.443, 7.697, 22.735], [5.4, 9.576, 19.118], [5.195, 7.696, 22.736], [3.812, 2.404, 20.72], [10.444, 4.198, 22.733], [2.444, 8.971, 16.651], [2.428, 2.447, 24.491], [1.429, 5.937, 20.908], [8.975, 4.195, 24.126], [6.312, 2.446, 23.028], [8.089, 4.336, 20.478], [10.121, 5.946, 24.549], [7.982, 7.763, 20.367], [6.6, 9.548, 20.866], [5.194, 4.195, 22.735], [2.47, 0.694, 22.536], [6.925, 5.885, 17.244], [1.06, 5.948, 23.023], [2.428, 9.45, 24.496], [3.722, 4.194, 24.124], [7.679, 2.449, 24.505], [7.722, 4.192, 22.542], [10.041, 3.096, 16.565], [2.647, 4.247, 20.404], [0.104, 9.605, 19.095], [7.722, 0.702, 22.542], [4.127, 0.733, 18.821], [7.721, 7.696, 22.541], [4.869, 9.446, 24.547], [3.722, 0.695, 24.121], [9.424, 0.783, 18.836], [6.309, 5.945, 23.025], [9.114, 8.961, 14.918], [3.723, 7.695, 24.125], [7.679, 9.45, 24.496], [4.159, 4.088, 18.956], [2.472, 4.198, 22.537], [1.294, 9.466, 20.857], [8.974, 7.696, 24.125], [10.123, 2.445, 24.546], [10.443, 0.696, 22.731], [6.694, 3.995, 18.962], [1.284, 2.504, 20.859], [4.87, 2.444, 24.55], [2.401, 2.712, 15.646], [0.401, 9.181, 16.923], [2.745, 0.656, 20.376], [7.679, 5.948, 24.498], [9.228, 4.109, 18.648], [9.143, 9.473, 20.643], [2.472, 7.696, 22.541], [1.059, 9.447, 23.021], [8.975, 0.696, 24.126], [7.035, 1.562, 15.505], [8.053, 3.908, 16.968], [0.043, 1.075, 14.626], [8.416, 2.73, 11.271], [2.56, 7.571, 15.308], [9.228, 7.817, 16.5], [3.85, 6.173, 20.188], [4.338, 6.142, 17.312], [0.588, 2.963, 14.787], [4.535, 8.815, 17.246], [5.654, 7.305, 16.175], [4.461, 9.06, 13.189], [1.407, 0.782, 18.869], [5.247, 2.282, 15.007], [6.146, 4.042, 14.174], [2.921, 4.33, 17.009], [7.219, 8.535, 16.685], [6.638, 0.733, 18.895], [8.515, 3.016, 13.441], [3.065, 10.228, 15.17], [4.968, 3.063, 16.805], [9.13, 8.212, 18.585], [8.499, 0.375, 14.286]]}, "structure_after_r2SCAN": {"cell_angstrom": [10.5, 10.5, 30.0], "elements": "Si O O O O O O O O O Si O Si O O Si Si Si O O O O Si O O O O O Si O O Si O O O Si Si O O O O O O O O Si O Si O O Si Si Si O Si Si Si Si O O Si O O Si O O O Si O O Si O O O Hf Hf Hf O O Hf Hf O O O O Hf O O O Hf O O Hf O O O Hf O O Hf Hf Hf O Hf O O O O Hf O Hf O O O Hf Hf O O O O Hf O Hf O Hf O O O O Hf O O O O O O O Hf O O O O Hf Hf O Po O Po O Po O O Po O Po O O Po O Dy O O O O O O Dy", "tags": "10111111100010110000100100100100111111000100100010111111100011001100011121121111111122221112121212122121122122222111212221212212122211211121122211111111111111111111111", "positions_angstrom": [[7.98, 4.437, 13.855], [1.604, 3.578, 8.86], [9.016, 1.752, 9.611], [1.814, 4.79, 11.255], [7.982, 5.376, 12.512], [8.356, 9.766, 10.144], [7.02, 9.855, 13.015], [6.212, 5.039, 10.651], [5.505, 9.564, 10.811], [5.848, 6.997, 9.223], [1.526, 3.075, 7.327], [8.261, 9.441, 5.596], [9.578, 10.1, 11.179], [1.726, 1.472, 7.262], [1.502, 5.322, 15.416], [2.006, 6.383, 14.346], [8.939, 3.014, 6.242], [4.393, 4.19, 7.269], [9.164, 0.213, 7.719], [5.529, 4.785, 6.211], [4.436, 1.472, 10.423], [5.599, 0.946, 6.425], [9.341, 0.075, 6.101], [1.002, 6.906, 13.142], [7.541, 5.536, 7.78], [2.897, 3.779, 6.664], [3.514, 0.994, 12.814], [0.413, 10.182, 5.84], [8.28, 0.438, 9.04], [3.212, 5.652, 13.458], [4.138, 5.215, 8.502], [7.196, 8.347, 6.228], [10.142, 3.675, 10.866], [6.381, 7.424, 12.075], [1.27, 8.024, 10.617], [0.924, 8.238, 12.238], [1.514, 9.392, 9.732], [8.755, 5.098, 15.096], [1.435, 9.415, 8.079], [3.192, 10.084, 6.191], [8.231, 4.339, 5.539], [9.907, 8.875, 12.162], [5.116, 2.912, 7.965], [6.744, 0.899, 8.754], [8.172, 6.686, 10.143], [7.1, 5.345, 6.221], [7.702, 2.66, 7.266], [7.386, 6.855, 8.724], [0.368, 10.409, 10.254], [7.171, 6.848, 5.54], [1.202, 3.535, 10.447], [4.982, 5.765, 9.793], [3.443, 2.036, 11.586], [9.179, 0.885, 12.12], [4.416, 10.39, 9.989], [7.182, 6.206, 11.385], [5.908, 9.0, 12.294], [1.708, 10.411, 6.823], [7.702, 8.119, 7.758], [9.097, 1.572, 5.45], [3.238, 10.015, 13.507], [1.912, 2.207, 11.068], [4.488, 10.1, 8.42], [6.295, 1.896, 7.563], [2.915, 9.918, 10.305], [1.906, 9.36, 12.862], [5.653, 8.899, 6.246], [4.717, 10.113, 6.811], [10.487, 3.394, 6.753], [3.95, 3.531, 12.04], [3.238, 5.023, 11.977], [3.949, 6.084, 10.974], [4.94, 6.109, 24.352], [6.338, 7.861, 18.801], [5.568, 5.916, 18.893], [6.379, 9.612, 22.825], [0.168, 2.601, 18.821], [9.125, 6.264, 20.412], [1.689, 4.027, 18.467], [8.079, 0.909, 20.222], [2.595, 7.794, 20.262], [2.064, 8.385, 18.422], [9.214, 2.726, 20.31], [6.627, 6.007, 20.658], [2.498, 6.111, 24.3], [1.128, 2.611, 22.82], [10.191, 9.611, 24.351], [5.264, 0.862, 22.534], [6.625, 2.518, 20.72], [5.353, 2.516, 19.121], [3.922, 9.468, 20.255], [10.513, 7.861, 22.537], [5.438, 9.747, 18.971], [5.265, 7.86, 22.538], [3.881, 2.557, 20.524], [10.514, 4.362, 22.536], [2.429, 9.083, 16.532], [2.498, 2.611, 24.293], [1.522, 6.073, 20.693], [9.045, 4.359, 23.928], [6.382, 2.611, 22.83], [8.228, 4.543, 20.318], [10.191, 6.11, 24.351], [8.042, 7.911, 20.193], [6.655, 9.669, 20.654], [5.264, 4.36, 22.537], [2.54, 0.858, 22.338], [7.182, 6.054, 17.058], [1.13, 6.112, 22.825], [2.498, 9.614, 24.298], [3.792, 4.358, 23.926], [7.749, 2.614, 24.307], [7.792, 4.356, 22.344], [10.196, 2.856, 16.666], [2.688, 4.369, 20.209], [0.108, 9.735, 18.94], [7.792, 0.866, 22.344], [4.171, 0.89, 18.639], [7.791, 7.86, 22.344], [4.939, 9.61, 24.349], [3.792, 0.859, 23.923], [9.455, 0.878, 18.644], [6.379, 6.11, 22.827], [9.483, 8.494, 14.658], [3.793, 7.859, 23.927], [7.749, 9.614, 24.298], [4.247, 4.267, 18.79], [2.542, 4.362, 22.339], [1.353, 9.618, 20.65], [9.044, 7.86, 23.927], [10.193, 2.609, 24.348], [10.513, 0.86, 22.533], [6.794, 4.164, 18.778], [1.363, 2.648, 20.617], [4.94, 2.608, 24.352], [2.554, 2.655, 15.635], [0.396, 9.23, 16.783], [2.775, 0.828, 20.183], [7.749, 6.112, 24.3], [9.332, 4.46, 18.398], [9.189, 9.632, 20.489], [2.542, 7.86, 22.343], [1.129, 9.611, 22.824], [9.045, 0.86, 23.928], [7.188, 1.36, 15.394], [8.029, 4.109, 16.929], [0.134, 0.888, 14.625], [8.496, 2.684, 11.347], [2.556, 7.647, 15.215], [9.385, 7.668, 16.442], [3.958, 6.38, 19.995], [4.542, 6.227, 17.053], [0.674, 2.758, 14.899], [4.627, 8.996, 17.06], [5.778, 7.561, 16.075], [4.51, 9.031, 13.166], [1.453, 0.889, 18.637], [5.495, 2.228, 14.98], [6.451, 4.0, 14.27], [3.075, 4.392, 16.831], [7.516, 8.692, 16.296], [6.692, 0.882, 18.707], [8.807, 3.104, 13.39], [3.142, 10.316, 15.075], [5.216, 3.074, 16.739], [9.192, 8.273, 18.461], [8.662, -0.066, 14.384]]}, "notes_on_the_results": {"known_limit": "Where our DFT code holds a lanthanide's 4f shell in the core, it uses pslibrary's PAW files with an added f projector. That projector was set by agreement with VASP, so a repeat in VASP isn't wholly independent. "}, "run_times": ["melt and quench of 2 cells with the learned potential PET-MAD, 64 runs (167 atoms): 2,096 to 4,806 s each on 4 vCPUs (AMD EPYC, Intel Xeon).", "r²SCAN relaxation in our DFT code, 128 runs (167 atoms): 538 to 2,374 s each on 16 vCPUs (AMD EPYC, Intel Xeon).", "HSE06 single point in our DFT code, 4 runs (167 atoms): 766 to 1,958 s each on 16 vCPUs (AMD EPYC, Intel Xeon)."]}